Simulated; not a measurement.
{"formula": "SnF4", "space_group": "Ccce", "property": "effective masses", "method": {"name": "r²SCAN+rVV10 without spin–orbit coupling or phonons, as the bare bands' conductivity masses, averaged over each edge's carriers at 300 K", "program": "The DFT code and BoltzTraP2 26.3.1", "known_error": "We have no test on bands as narrow as its holes', whose masses depend strongly on the functional, and whose real carriers often hop as small polarons, while in our tests the electrons' masses of 12 semiconductors were 8% off HSE06's."}, "notes": ["The layers lie in the ac plane.", "A carrier's mass is the harmonic mean over directions.", "The distance to the next band is the least at one k-point, among the states within 0.1 eV of the edge.", "The remaining notes are on the crystal's structure and ground state.", "The gap of a halide in r²SCAN+rVV10 is typically 25 to 35% too narrow, by our tests."], "values": {"electron_mass_mₑ": 0.54, "electron_masses_by_direction_mₑ": {"along a": 0.45, "along c": 0.46, "along b": 0.86}, "electron_mass_within_layers_mₑ": 0.46, "electron_density_of_states_mass_mₑ": 0.55, "effective_density_of_conduction_states_at_300_K_per_cm3": 1e+19, "conduction_bottom_at": "Γ", "distance_to_the_next_conduction_band_eV": 3.54, "hole_mass_mₑ": 5.6, "hole_masses_by_direction_mₑ": {"along a": 2.9, "along c": 6.2, "along b": 44}, "hole_mass_within_layers_mₑ": 3.9, "hole_density_of_states_mass_mₑ": 12, "effective_density_of_valence_states_at_300_K_per_cm3": 1.1e+21, "valence_top_at": "Γ", "distance_to_the_next_valence_band_eV": 0.0}, "structure": {"origin_choice": 2, "cell": {"a": 4.89, "b": 9.775, "c": 4.853}, "sites": [["Sn", "4a", 0, 0.25, 0.25], ["F", "16i", 0.183, 0.1378, 0.5613]], "relaxed_in": "r²SCAN+rVV10", "starting_structure": "a calculated one from the Open Quantum Materials Database"}, "ground_state": {"method": "r²SCAN+rVV10", "program": "dft", "energy_above_hull_meV_per_atom": 54, "magnetic_order": "none"}, "notes_on_the_results": {"notes": ["The remaining notes are on the crystal's structure and ground state.", "The crystal's relaxation began in space group P2/c with 10 atoms in the primitive cell, and ended within 0.03 Å of the higher symmetry of space group Ccce.", "The crystal lies 54 meV per atom above another structure of this formula, a measured one (COD 1528582) in space group I4/mmm."]}, "run_times": {"this_property": ["r²SCAN+rVV10 single point with band energies, 5 runs (10 atoms, 96 k-points): from 5 s (bands at 144 k-points) to 9 s (bands at 320 k-points) on 16 vCPUs, summing to 36 s.", "r²SCAN+rVV10 single point with band energies (10 atoms, 96 k-points, bands at 1 k-point): 9 s on 4 vCPUs (Intel Xeon).", "BoltzTraP2, band interpolation and Boltzmann transport (10 atoms, 8 bands, 662 irreducible k-points): 15 s on 4 vCPUs (Intel Xeon).", "Together these used 11 vCPU-minutes."]}}